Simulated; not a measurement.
{"formula": "Zr4Co2AsP", "space_group": "Pm", "property": "altermagnetism and spin splitting", "method": {"name": "r²SCAN", "program": "dft", "known_error": "Its classing of a given order agreed with a second analysis for all 137 antiferromagnets in our tests, so it is as sure as the calculated order and structure."}, "notes": ["The remaining notes are on the crystal's structure and ground state.", "r²SCAN puts the magnetic metals Cr, Fe and Co too low in energy beside many of their compounds, so one that has been made can seem unstable, most of all where that element is among its competing phases.", "r²SCAN can give a metal moments that are too large, or that the real one lacks, and can choose the wrong order."], "structure": {"cell": {"a": 5.295, "b": 3.67, "c": 7.532, "beta": 109.87}, "sites": [["Zr", "1a", 0, 0, 0], ["Zr", "1a", 0.4805, 0, 0.4915], ["Zr", "1b", 0.0789, 0.5, 0.656], ["Zr", "1b", 0.5432, 0.5, 0.1245], ["Co", "1a", 0.4184, 0, 0.8546], ["Co", "1b", 0.1504, 0.5, 0.2745], ["As", "1a", 0.9112, 0, 0.3579], ["P", "1b", 0.6378, 0.5, 0.7789]], "relaxed_in": "r²SCAN", "starting_structure": "a calculated one from the Open Quantum Materials Database"}, "values": {"is_altermagnet": false, "largest_spin_moment_within_a_sphere_μB": 1.13}, "ground_state": {"method": "r²SCAN", "program": "dft", "energy_above_hull_meV_per_atom": 25, "magnetic_order": "antiferromagnetic"}, "notes_on_the_results": {"notes": ["In the calculated order, spins are opposed in all of the Co1–Co1 pairs at 3.67 Å and in all of the Co2–Co2 pairs at 3.67 Å. An element's sites are numbered as they come in the structure. The real crystal's pattern can be another.", "It isn't an altermagnet, since a translation takes one spin's atoms to the other's, which makes the two spins' bands the same at every k-point. None of the orders that were searched is one."]}}